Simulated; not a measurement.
{"formula": "La3Au5Zn6", "space_group": "Immm", "property": "electric field gradients and quadrupole couplings", "method": {"name": "r²SCAN", "program": "dft", "known_error": "These runs use's own PAW data, which differ from the ground state's."}, "notes": ["The gradients are for atoms at rest. Vzz is the tensor's principal value of largest size. A coupling is the size of eQVzz/h, for the isotope's tabulated quadrupole moment Q (Stone, IAEA, INDC(NDS)-0833, 2021). A site's number counts its element's sites in the structure's order.", "Spin–orbit coupling is left out, which can move the gradients at and beside Au. In our tests it moved some heavy elements' by next to nothing, and Bi's in Bi₂Se₃ by over half."], "caution": "Some of these results are doubtful; see the notes after them.", "structure": {"cell": {"a": 4.463, "b": 9.501, "c": 13.306}, "sites": [["La", "2a", 0, 0, 0], ["La", "4i", 0, 0, 0.2922], ["Au", "2d", 0.5, 0, 0.5], ["Au", "8l", 0, 0.3497, 0.3437], ["Zn", "4h", 0, 0.1792, 0.5], ["Zn", "8l", 0, 0.2916, 0.1331]], "relaxed_in": "r²SCAN", "starting_structure": "a guess, made by putting other elements into another crystal's structure, and relaxing or resizing it with learned potentials"}, "values": {"sites": {"La1": {"Vzz_1e21_V_per_m2": 4.39, "asymmetry": 0.06, "isotope": "139La", "quadrupole_coupling_size_MHz": 21.9, "highest_NQR_line_MHz": 4.68}, "La2": {"Vzz_1e21_V_per_m2": -4.8, "asymmetry": 0.79, "isotope": "139La", "quadrupole_coupling_size_MHz": 23.9, "highest_NQR_line_MHz": 4.78}, "Au1": {"Vzz_1e21_V_per_m2": -14.2, "asymmetry": 0.59, "Vzz_axis": "along c", "isotope": "197Au", "quadrupole_coupling_size_MHz": 188, "highest_NQR_line_MHz": 99.3}, "Au2": {"Vzz_1e21_V_per_m2": -20.3, "asymmetry": 0.77, "Vzz_axis": "at 59° to its shortest bond (to Zn)", "isotope": "197Au", "quadrupole_coupling_size_MHz": 269, "highest_NQR_line_MHz": 147}, "Zn1": {"Vzz_1e21_V_per_m2": -2.62, "asymmetry": 0.3, "isotope": "67Zn", "quadrupole_coupling_size_MHz": 7.72, "highest_NQR_line_MHz": 2.28}, "Zn2": {"Vzz_1e21_V_per_m2": 5.75, "asymmetry": 0.04, "isotope": "67Zn", "quadrupole_coupling_size_MHz": 17.0, "highest_NQR_line_MHz": 5.09}}}, "ground_state": {"method": "r²SCAN", "program": "dft", "energy_above_hull_meV_per_atom": 0, "magnetic_order": "none"}, "notes_on_the_results": {"notes": ["By Löwdin's projections in the DFT code, Au1's d orbitals hold 9.71 electrons, and dxy + dx²−y² − (dxz + dyz)/2 − dz² is +0.02, with z along the axis of Vzz; Au2's d orbitals hold 9.67 electrons, and dxy + dx²−y² − (dxz + dyz)/2 − dz² is +0.01, with z along the axis of Vzz. These counts move charge from anions to cations, so they compare only between sites with like neighbours, and to about 0.03 electron. A positive imbalance makes Vzz more positive, but uneven p orbitals, which aren't counted, often outweigh it.", "The gradient at Au1 and Au2 is less sure than the known error says. Those of linear gold(I) were 11 to 38% too small, and those of square-planar gold(III) up to 1.9 mm/s off, most of all where the measured one is near zero.", "At La1, La2, Zn1 and Zn2, a coarser mesh of k-points may change the gradient by up to a quarter, or by 0.04 × 10²¹ V/m² where it is small."]}, "run_times": {"this_property": ["r²SCAN single point with electric field gradients (14 atoms, 675 k-points): 2.3 min on 4 vCPUs (Intel Xeon).", "r²SCAN single point with electric field gradients on a coarser k-mesh as a check (14 atoms, 324 k-points): 76 s on 4 vCPUs (Intel Xeon).", "r²SCAN single point (14 atoms, 324 k-points): 21 s on 16 vCPUs (AMD EPYC).", "Together these used 20 vCPU-minutes."]}}